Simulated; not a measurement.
{"formula": "GdPdBi", "space_group": "F-43m", "property": "relaxed structure and ground state", "method": {"name": "revPBE+D3", "program": "dft", "in_general": "The crystal is relaxed with density functional theory in a plane-wave PAW code, using revPBE+D3, with spin. That is revPBE, a GGA functional, with the D3(BJ) correction for dispersion forces. DFT starts from a learned potential's guess (PET-MAD or PET-OMat) where that lies near the starting structure, and from the starting structure too where the guess goes far. A few collinear magnetic orders are tried wherever a moment survives, and the relaxation keeps the starting symmetry unless such an order lowers it. All this is at 0 K, for perfectly ordered crystals, without zero-point energy, spin–orbit coupling or a Hubbard U.", "caveats": ["Spin–orbit coupling, which is left out, may narrow or close this gap. In our tests on 266 insulators with bismuth, pooled over methods from PBE and r²SCAN to hybrids and G₀W₀, it took 0.45 eV off the gap in the median, and up to 1.7."]}, "structure": {"cell": {"a": 6.642}, "sites": [["Gd", "4a", 0, 0, 0], ["Pd", "4c", 0.25, 0.25, 0.25], ["Bi", "4b", 0.5, 0.5, 0.5]], "relaxed_in": "revPBE+D3", "starting_structure": "a calculated one from the Materials Project", "before_relaxation": {"space_group": "F-43m", "cell": {"a": 6.736}, "sites": [["Gd", "4a", 0, 0, 0], ["Pd", "4c", 0.25, 0.25, 0.25], ["Bi", "4b", 0.5, 0.5, 0.5]]}}, "values": {"volume_Å3_per_atom": 24.41, "density_g_per_cm3": 10.72, "formation_energy_eV_per_atom": -0.919, "band_gap_eV": 0.19, "least_direct_gap_eV": 0.19, "magnetic_order": "antiferromagnetic", "net_spin_moment_μB_per_formula_unit": 0.0, "largest_atomic_spin_moment_μB": 6.95}, "notes_on_the_results": {"notes": ["Relaxed GdPdBi: space group F-43m, 3 atoms in the primitive cell, 24.41 Å³ per atom, 10.72 g/cm³", "Neighbours: Gd has 4 Pd at 2.88 Å and 6 Bi at 3.32 Å. Pd has 4 Bi at 2.88 Å and 4 Gd at 2.88 Å. Bi has 4 Pd at 2.88 Å and 6 Gd at 3.32 Å.", "Formation energy: −0.919 eV per atom, from hcp Gd (space group P6_3/mmc, antiferromagnetic in revPBE+D3, unlike the real metal), fcc Pd (space group Fm-3m) and rhombohedral Bi (space group R-3m).", "Magnetism: antiferromagnetic, with no net moment. Spins are opposed in half of the Gd–Gd pairs at 4.70 Å and in all at 6.64 Å. The spins form alternating (111) layers, 3.8 Å apart. The moments within atomic spheres, whose radii are about 0.4 of each atom's shortest bond and so grow with it, are Gd ±6.95 μB.", "This is the lowest state found from four collinear starts. On the structure relaxed from parallel spins, rougher runs with fewer k-points give the states these energies in meV per Gd, by the share of Gd–Gd pairs that are opposed: this order (half at 4.70 Å and all at 6.64 Å), −3.4; 2/3 at 4.70 Å and 1/3 at 6.64 Å, −1.2; parallel, 0; 2/3 at 4.70 Å and none at 6.64 Å, +0.4. With the full k-points, and relaxed only where that promised a gain, this state lies 3.6 meV per Gd below parallel spins. This order promised next to none, so its structure is the one to which the parallel start relaxed.", "Band gap (revPBE+D3): 0.19 eV, direct. That is in the zone of the magnetic cell, which is twice as large as the crystal's primitive cell and folds its bands. Spin–orbit coupling, which is left out, may narrow or close this gap. In our tests on 266 insulators with bismuth, pooled over methods from PBE and r²SCAN to hybrids and G₀W₀, it took 0.45 eV off the gap in the median, and up to 1.7."]}, "run_times": {"this_calculation": ["revPBE+D3 single point, 8 runs (spin-polarised): from 3 s (3 atoms, 6×6×6 k-mesh, light settings) to 12 s (12 atoms, 64 k-points, light settings) on 4 vCPUs (AMD EPYC), summing to 44 s.", "revPBE+D3 relaxation (3 atoms, 8×8×8 k-mesh, spin-polarised, 5 steps): 7 s on 4 vCPUs (AMD EPYC).", "revPBE+D3 single point with band energies, 3 runs (6 atoms, 256 k-points, spin-polarised): from 7 s (bands at 3 k-points) to 19 s (bands at 98 k-points) on 4 vCPUs (AMD EPYC), summing to 33 s.", "s-dftd3, D3 dispersion energies at several volumes (3 atoms): 1 s on 4 vCPUs (AMD EPYC).", "Together these used 5.7 vCPU-minutes."]}}